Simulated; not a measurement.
{"formula": "Pd6Ge2Sb", "space_group": "P-62m", "property": "plasma frequency and Fermi velocity", "method": {"name": "r²SCAN", "program": "The DFT code and BoltzTraP2 26.3.1", "known_error": "In our tests on 28 metals, its plasma frequencies missed the measured ones by 13% in the median and were mostly too high, most of all in the magnets Fe and FeSn, at 1.7 and 2.6 times the measured."}, "notes": ["BoltzTraP2 interpolated the bands from 800 irreducible k-points. The sums over the Fermi surface are at 300 K, without spin–orbit coupling. The plasma frequency is Drude's, unscreened. All electrons are taken to have one mean free path λ, which isn't calculated. Correlations that make electrons heavier are left out."], "structure": {"cell": {"a": 7.057, "c": 3.314}, "sites": [["Pd", "3f", 0.2996, 0, 0], ["Pd", "3g", 0.6202, 0, 0.5], ["Ge", "2c", "1/3", "2/3", 0], ["Sb", "1b", 0, 0, 0.5]], "relaxed_in": "r²SCAN", "starting_structure": "a calculated one from the Alexandria database"}, "values": {"plasma_frequency_eV": 4.16, "rms_fermi_velocity_1e5_m_per_s": 7.84, "resistivity_times_mean_free_path_1e-16_ohm_m2": 23.7, "lowest_plasma_frequency_eV": 4.08, "highest_plasma_frequency_eV": 4.31, "resistivity_times_mean_free_path_along_best_axis_1e-16_ohm_m2": 23.2, "resistivity_times_mean_free_path_along_worst_axis_1e-16_ohm_m2": 23.9}, "ground_state": {"method": "r²SCAN", "program": "dft", "energy_above_hull_meV_per_atom": 36, "magnetic_order": "none"}, "notes_on_the_results": {"notes": ["The plasma frequency is 4.08 eV in the ab plane and 4.31 along c, with a root mean square of 4.16. On their own k-mesh, these sums have 0.17 states per eV and atom at the Fermi level.", "The resistivity times λ is 23.9 × 10⁻¹⁶ Ω m² in the ab plane and 23.2 along c, with a harmonic mean of 23.7."]}, "run_times": {"this_property": ["r²SCAN single point with band energies (9 atoms, 432 k-points, bands at 64 k-points): 29 s on 4 vCPUs (AMD EPYC).", "r²SCAN single point with band energies, 6 runs (9 atoms, 432 k-points): from 13 s (bands at 154 k-points) to 45 s (bands at 320 k-points) on 16 vCPUs, summing to 2.6 min.", "BoltzTraP2, band interpolation and Boltzmann transport, 4 runs (9 atoms, 6 bands): from 7 s (64 irreducible k-points) to 11 s (800 irreducible k-points) on 4 vCPUs (AMD EPYC), summing to 33 s.", "Together these used 46 vCPU-minutes."]}}